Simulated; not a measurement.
{"formula": "NiV2S5", "space_group": "Cmcm", "property": "magnetic moments under pressure", "method": {"name": "r²SCAN+rVV10, from cells of slightly less and more volume with the shape and atoms relaxed, at 0 K", "program": "dft", "known_error": "In our tests of r²SCAN on three strongly magnetic metals, the net moment's fall with pressure was within 12% of the measured one in two of them, but three times too small in YFe₂, and in 29 crystals whose d ln m/d ln V was 1 or more, another meta-GGA found no magnetic order in half, and typically differed by a factor of two in the rest."}, "notes": ["Its molecules, chains or layers are only weakly bound to one another, so the modulus, and any slope per GPa, is rough."], "caution": "Some of these results are doubtful; see the notes after them.", "values": {"log_moment_slope_with_log_volume": 10.8, "hydrostatic_bulk_modulus_GPa": 35.1}, "structure": {"cell": {"a": 3.205, "b": 12.028, "c": 14.551}, "sites": [["Ni", "4c", 0, 0.191, 0.25], ["V", "8f", 0, 0.2811, 0.607], ["S", "4c", 0, 0.8137, 0.25], ["S", "8f", 0, 0.0824, 0.1327], ["S", "8f", 0, 0.3467, 0.0498]], "relaxed_in": "r²SCAN+rVV10", "starting_structure": "a guess, made by putting other elements into another crystal's structure, and relaxing or resizing it with learned potentials"}, "ground_state": {"method": "r²SCAN+rVV10", "program": "dft", "energy_above_hull_meV_per_atom": 103, "magnetic_order": "antiferromagnetic"}, "notes_on_the_results": {"notes": ["With 2% less and more volume (steps of 0.02 in ln V), and the shape and atoms relaxed, in the same magnetic order, the pressure changes by +0.79 and −0.62 GPa, which is a bulk modulus of 35.1 GPa. Each 1% of volume changes a by 0.12%, b by 0.78% and c by 0.10%.", "The integral of the spin density's size, which is 0.08 μB per atom, changes by −22.88% when squeezed and by +20.46% when stretched, so d ln m/d ln V is 10.84.", "Its elastic constants didn't settle whether the structure is mechanically stable, and these results are for it with its symmetry kept.", "The remaining notes are on the crystal's structure and ground state.", "DFT often gives a metal weak moments that the real one lacks, so this one's may not be real.", "The ground state's bands, in r²SCAN+rVV10, touch or overlap only slightly, and that functional can close a real gap."]}, "run_times": {"this_property": ["r²SCAN+rVV10 relaxation in a fixed cell, 6 runs (16 atoms, 300 k-points, spin-polarised): from 84 s (2 steps) to 4.9 min (5 steps) on 16 vCPUs (Intel Xeon), summing to 19 min."]}}